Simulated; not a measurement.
{"formula": "Sc4HfIr5", "space_group": "P4/mmm", "property": "Mössbauer parameters", "of": {"nucleus": "193Ir"}, "method": {"name": "r²SCAN", "program": "dft", "known_error": "These runs use's own PAW data, which differ from the ground state's."}, "notes": ["Spin–orbit coupling is left out, which can move the gradients at and beside Hf and Ir. In our tests it moved some heavy elements' by next to nothing, and Bi's in Bi₂Se₃ by over half."], "structure": {"cell": {"a": 3.153, "c": 16.891}, "sites": [["Sc", "2g", 0, 0, 0.2052], ["Sc", "2g", 0, 0, 0.4018], ["Hf", "1a", 0, 0, 0], ["Ir", "1d", 0.5, 0.5, 0.5], ["Ir", "2h", 0.5, 0.5, 0.0996], ["Ir", "2h", 0.5, 0.5, 0.3019]], "relaxed_in": "r²SCAN", "starting_structure": "a calculated one from the Alexandria database"}, "values": {"sites": {"Ir1": {"isomer_shift_mm_per_s": 1.25, "quadrupole_splitting_mm_per_s": 2.06, "Vzz_1e21_V_per_m2": 13.4, "asymmetry": 0, "Vzz_axis": "along c"}, "Ir2": {"isomer_shift_mm_per_s": 1.11, "quadrupole_splitting_mm_per_s": 0.72, "Vzz_1e21_V_per_m2": 4.69, "asymmetry": 0, "Vzz_axis": "along c"}, "Ir3": {"isomer_shift_mm_per_s": 1.26, "quadrupole_splitting_mm_per_s": 2.03, "Vzz_1e21_V_per_m2": 13.1, "asymmetry": 0, "Vzz_axis": "along c"}}, "mean_isomer_shift_mm_per_s": 1.2}, "ground_state": {"method": "r²SCAN", "program": "dft", "energy_above_hull_meV_per_atom": 14, "magnetic_order": "none"}, "notes_on_the_results": {"notes": ["The parameters are for atoms at rest. Velocities are for the γ ray of 73 keV. The splitting has the sign of eQVzz, for the ground level's tabulated quadrupole moment Q of +751 mb (Stone, IAEA, INDC(NDS)-0833, 2021). A site's number counts its element's sites in the structure's order.", "By Löwdin's projections in the DFT code, Ir1's d orbitals hold 8.13 electrons, and dxy + dx²−y² − (dxz + dyz)/2 − dz² is −0.07, with z along the axis of Vzz; Ir2's d orbitals hold 8.06 electrons, and dxy + dx²−y² − (dxz + dyz)/2 − dz² is −0.10, with z along the axis of Vzz; Ir3's d orbitals hold 8.12 electrons, and dxy + dx²−y² − (dxz + dyz)/2 − dz² is −0.08, with z along the axis of Vzz. These counts move charge from anions to cations, so they compare only between sites with like neighbours, and to about 0.03 electron. A positive imbalance makes Vzz more positive, but uneven p orbitals, which aren't counted, often outweigh it.", "The isomer shift is against Ir metal, from the density at the nucleus by a straight line that is fitted to the measured shifts of 7 sites. So few sites make the known error itself unsure, and five of them are complex ions, which we calculated in salts of our own choice."]}, "run_times": {"this_property": ["r²SCAN single point with electric field gradients (10 atoms, 2,352 k-points): 58 s on 4 vCPUs (Intel Xeon).", "r²SCAN single point with electric field gradients on a coarser k-mesh as a check (10 atoms, 1,176 k-points): 40 s on 4 vCPUs (Intel Xeon).", "r²SCAN single point (10 atoms, 484 k-points): 26 s on 4 vCPUs (AMD EPYC).", "Together these used 8.3 vCPU-minutes."]}}